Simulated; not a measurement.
{"formula": "VTe2", "space_group": "P6_3/mmc", "property": "Bader charges", "method": {"name": "r²SCAN+rVV10, with Bader's analysis of the density", "program": "our DFT code", "known_error": "In our tests on over 100 crystals, our DFT code's and VASP's mean charges of an element differed by 0.01 e in the median, and by about 0.3 e at most, in perchlorates, where our DFT code's match a calculation with all the electrons."}, "notes": ["A Bader charge is not an oxidation state: in a salt it's usually smaller, and in an alloy it also counts how the atoms share the space.", "Our own script averages the atoms' charges, and gives any maximum of the density on a bond between two like atoms of a non-metal or metalloid to those atoms.", "Electrons between the atoms, as in an electride, count as an atom's unless the density has a maximum there.", "The values leave out spin–orbit coupling.", "The remaining notes are on the crystal's structure and ground state.", "r²SCAN+rVV10 can give a metal moments that are too large, or that the real one lacks, and can choose the wrong order.", "r²SCAN's large moments on V made several metals' volumes over 5% too large in our tests."], "caution": "The crystal's structure or ground state is in some doubt; see the notes after the results.", "values": {"mean_charges_e": {"V": 1.13, "Te": -0.56}, "mean_basin_volumes_Å3": {"V": 11.6, "Te": 32.7}}, "structure": {"cell": {"a": 3.695, "c": 26.06}, "sites": [["V", "2a", 0, 0, 0], ["V", "2b", 0, 0, 0.25], ["Te", "4f", "1/3", "2/3", 0.0641], ["Te", "4f", "1/3", "2/3", 0.6853]], "relaxed_in": "r²SCAN+rVV10", "starting_structure": "a guess, made by putting other elements into a known structure and scaling its cell"}, "ground_state": {"method": "r²SCAN+rVV10", "program": "our DFT code", "energy_above_hull_meV_per_atom": 123, "magnetic_order": "ferrimagnetic", "kind_of_order_is_decided_in_this_method": false}, "notes_on_the_results": {"notes": ["The remaining notes are on the crystal's structure and ground state.", "The crystal lies 123 meV per atom above another structure of this formula, one built by analogy with a form of MnTe₂, in space group Pa-3.", "Another structure of this formula, one from the Materials Project in space group P-3m1, lies 20 meV per atom below the crystal."]}, "run_times": {"this_property": ["Our DFT code, r²SCAN+rVV10 single point with Bader charges (12 atoms, 384 k-points, spin-polarised): 81 s on 16 vCPUs (Intel Xeon)."]}}